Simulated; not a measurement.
{"formula": "Ni2As2O7", "space_group": "C2/m", "property": "effective masses", "method": {"name": "r²SCAN+U without spin–orbit coupling or phonons, as the bare bands' conductivity masses, averaged over each edge's carriers at 300 K", "program": "The DFT code and BoltzTraP2 26.3.1"}, "notes": ["A carrier's mass is the harmonic mean over directions.", "The distance to the next band is the least at one k-point, among the states within 0.1 eV of the edge.", "The moments are held in their order, which a real crystal may have lost at 300 K. Another order, even of nearly the same energy, can halve or double a heavy mass.", "These masses can depend strongly on the U, and with the same U two codes differed by a quarter in one of our tests. Real carriers in such a crystal may hop as small polarons, which are left out.", "The remaining notes are on the crystal's structure and ground state.", "A real form can lie above another if it is made at high pressure or temperature. DFT can also misrank two forms, as r²SCAN puts rutile above anatase, and hcp Co above bcc.", "In our tests on oxides of divalent Mn or Ni, the gap in r²SCAN with a U was mostly too narrow, by up to 1.8 eV.", "r²SCAN+U can choose the wrong magnetic order, or give one to a crystal that really has none."], "caution": "Some of these results are doubtful; see the notes after them.", "structure": {"cell": {"a": 6.466, "b": 8.507, "c": 4.751, "beta": 101.93}, "sites": [["Ni", "4g", 0, 0.3124, 0], ["As", "4i", 0.238, 0, 0.4014], ["O", "2c", 0, 0, 0.5], ["O", "4i", 0.402, 0, 0.7286], ["O", "8j", 0.2385, 0.1668, 0.213]], "relaxed_in": "r²SCAN+U (U = 2.4 eV on Ni)", "starting_structure": "a calculated one from the Materials Project"}, "values": {"electron_mass_mₑ": 0.37, "electron_masses_by_direction_mₑ": {"at 5° from the normal to the ab plane": 0.36, "at 5° from a": 0.38, "along b": 0.38}, "electron_density_of_states_mass_mₑ": 0.36, "effective_density_of_conduction_states_at_300_K_per_cm3": 5.5e+18, "distance_to_the_next_conduction_band_of_its_spin_eV": 0.75, "hole_mass_mₑ": 7.6, "hole_masses_by_direction_mₑ": {"at 30° from the normal to the ab plane": 6.6, "along b": 7.0, "at 30° from a": 9.9}, "hole_density_of_states_mass_mₑ": 9.4, "effective_density_of_valence_states_at_300_K_per_cm3": 7.2e+20, "distance_to_the_next_valence_band_of_its_spin_eV": 0.0}, "ground_state": {"method": "r²SCAN+U", "program": "dft", "energy_above_hull_meV_per_atom": 34, "magnetic_order": "antiferromagnetic"}, "notes_on_the_results": {"notes": ["The magnetic cell is twice as large as the crystal's primitive cell. That folds the bands, so the next band can be the same one, brought from another wavevector.", "The remaining notes are on the crystal's structure and ground state.", "Another structure of this formula, a measured one (COD 2104873) in space group P1, lies 9 meV per atom below the crystal."], "on_the_method": {"known_error": "We have no test on magnets or on bands as narrow as its holes', whose masses depend strongly on the functional and the U, and whose real carriers often hop as small polarons."}}, "run_times": {"this_property": ["r²SCAN+U single point with band energies, 6 runs (22 atoms, 180 k-points, spin-polarised): from 34 s (bands at 1 k-point) to 2.2 min (bands at 320 k-points) on 16 vCPUs, summing to 6.3 min.", "BoltzTraP2, band interpolation and Boltzmann transport (22 atoms, 16 bands, 599 irreducible k-points): 6 s on 4 vCPUs (AMD EPYC).", "Together these used 1.7 vCPU-hours."]}}